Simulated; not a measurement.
{"formula": "PdPtTeO6", "space_group": "P-31c", "property": "band gap and magnetic moments under pressure", "method": {"name": "r²SCAN, from cells of slightly less and more volume with the shape and atoms relaxed, at 0 K", "program": "dft", "known_error": "In our tests of r²SCAN on nine mostly stiff crystals without moments, the gap's dE/d ln V was on average 1.0 eV from the measured one and its dE/dP 7 meV per GPa, though a soft crystal's error per GPa can be many times that, and those tests say nothing of a magnet's slopes."}, "notes": ["The slopes leave out spin–orbit coupling, which can change them.", "The remaining notes are on the crystal's structure and ground state.", "r²SCAN can choose the wrong magnetic order, or give one to a crystal that really has none."], "caution": "Some of these results are doubtful; see the notes after them.", "structure": {"cell": {"a": 5.194, "c": 9.192}, "sites": [["Pd", "2b", 0, 0, 0], ["Pt", "2c", "1/3", "2/3", 0.25], ["Te", "2d", "2/3", "1/3", 0.25], ["O", "12i", 0.008, 0.3622, 0.6345]], "relaxed_in": "r²SCAN", "starting_structure": "a calculated one from the Alexandria database"}, "values": {"gap_slope_with_pressure_meV_per_GPa": null, "gap_slope_with_log_volume_eV": null, "least_direct_gap_slope_with_log_volume_eV": null, "log_moment_slope_with_log_volume": 0.14, "hydrostatic_bulk_modulus_GPa": 134}, "ground_state": {"method": "r²SCAN", "program": "dft", "energy_above_hull_meV_per_atom": 16, "band_gap_eV": 1.25, "band_gap_with_spin_orbit_eV": 1.22, "magnetic_order": "antiferromagnetic"}, "notes_on_the_results": {"notes": ["With 2% less and more volume (steps of 0.02 in ln V), and the shape and atoms relaxed, in the same magnetic order, the pressure changes by +2.81 and −2.53 GPa, which is a bulk modulus of 134 GPa. Each 1% of volume changes a by 0.15% and c by 0.70%.", "The r²SCAN gap changes by +5 meV when squeezed and by −25 meV when stretched. Those make no single slope. The squeezed side alone gives a dE/d ln V of −0.24 eV and the stretched side −1.25, and neither counts as a result.", "The least direct gap changes by +10 meV when squeezed and by −25 meV when stretched. Those make no single slope. The squeezed side alone gives a dE/d ln V of −0.51 eV and the stretched side −1.26, and neither counts as a result.", "The integral of the spin density's size, which is 0.21 μB per atom, changes by −0.29% when squeezed and by +0.26% when stretched, so d ln m/d ln V is 0.14.", "The remaining notes are on the crystal's structure and ground state.", "Without a U, the gap in r²SCAN of a compound with moments on an open d shell can be several times too narrow."]}, "run_times": {"this_property": ["r²SCAN relaxation in a fixed cell, 5 runs (18 atoms, 196 k-points, spin-polarised): from 16 s (1 step) to 24 s (4 steps) on 16 vCPUs (AMD EPYC), summing to 1.7 min.", "r²SCAN single point with band energies, 3 runs (18 atoms, 196 k-points, spin-polarised): from 13 s (bands at 31 k-points) to 14 s (bands at 32 k-points) on 16 vCPUs (AMD EPYC), summing to 41 s.", "Together these used 38 vCPU-minutes."]}}